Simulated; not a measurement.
{"formula": "Ag4Bi2O5", "space_group": "Pnna", "property": "lattice thermal conductivity", "of": {"temperature_K": 600}, "method": {"name": "the phonons' Boltzmann equation with three-phonon, four-phonon and isotope scattering, and wave-like tunnelling between branches, on forces from r²SCAN", "program": "The DFT code, phono3py 4.13 and FourPhonon 1.3, with our own scripts for the force constants", "known_error": "In our tests near 300 K, some in PBEsol, crystals that were too anharmonic for this method or had imaginary modes came out at 0.3 to 4 times the measured value."}, "notes": ["An element's sites are numbered in the order in which the structure lists them.", "Wavevectors q are in the reciprocal axes of the conventional cell.", "The vibrations are calculated without spin–orbit coupling, which can shift them with such heavy atoms.", "The remaining notes are on the crystal's structure and ground state.", "r²SCAN puts Cu's and Ag's filled d levels too high, so such a compound's gap is typically 0.8 to 1.5 eV too narrow, and can close."], "caution": "Some of these results are doubtful; see the notes after them.", "values": {"conductivity_W_per_m_K": null}, "structure": {"cell": {"a": 14.286, "b": 5.836, "c": 8.73}, "sites": [["Ag", "4c", 0.25, 0, 0.0632], ["Ag", "4d", 0.748, 0.25, 0.25], ["Ag", "8e", 0.0795, 0.511, 0.6427], ["Bi", "8e", 0.1114, 0.5039, 0.0845], ["O", "4c", 0.25, 0, 0.563], ["O", "8e", 0.0444, 0.0536, 0.6271], ["O", "8e", 0.115, 0.6359, 0.4185]], "relaxed_in": "r²SCAN", "starting_structure": "a measured one from the Crystallography Open Database"}, "ground_state": {"method": "r²SCAN", "program": "dft", "energy_above_hull_meV_per_atom": 6, "magnetic_order": "none"}, "notes_on_the_results": {"notes": ["The conductivity isn't settled, since at 600 K the calculated widths of its phonons are on average 14.5% of their frequencies, and we trust this perturbation theory only up to 8%. Without four-phonon scattering, whose calculated rates are unsure once they are so high, the mean width would be 8.3%. The fitted force constants give no imaginary phonon.", "The solution itself came to 0.67 W/(m K), as a mean over directions. That and the figures below may be far off, and count as no values. In our tests, crystals that were too anharmonic mostly came out at 0.4 to 0.9 times their measured conductivities, but CuI at 4 times. The force constants were fitted to the forces in 36 randomly displaced supercells, with Born charges found by perturbation theory with r²SCAN.", "By direction, the solution came to 0.86 W/(m K) along a, 0.53 along b and 0.62 along c.", "The heat capacity is 2.41 MJ/(m³ K). In displacements as large as classical thermal motion's, the cubic forces are 29% of the harmonic ones. The strongest bonds set that figure, which says little of a loosely held atom. Over all the modes, most of which carry little heat, the phonons' widths are on average 14.5% of their frequencies, and would be 8.3% without four-phonon scattering. Four-phonon collisions make 27% of the scattering of those that carry the heat.", "Half of the heat is carried by phonons below 28 cm⁻¹, and nine tenths below 331, in a spectrum that reaches 609. Half is carried by free paths of over 3.1 nm, in modes that hold 0.72% of the heat capacity. Half is carried by phonons that are faster than 1.4 km/s, and half by those that live longer than 2.5 ps. These medians follow whichever modes still carry the heat, so more scattering can raise them.", "By frequency, in steps of 50 cm⁻¹ from zero, the shares of the heat are 68, 8, 4, 1, 1, 5, 5, 2 and 3%, with 3% above 450. By branch, counted from the lowest at each wavevector, the first 6 carry 17, 21, 10, 3, 12 and 1%, and the other 126 together 36%.", "These are the 8 modes with the largest shares of the heat on this mesh of 105 wavevectors, each with its number of equivalent wavevectors, its frequency, speed and lifetime, and their joint share: branch 5 at q = (1/3, 0, 0), ×2, 26 cm⁻¹, 3.0 km/s, 5.7 ps, 4.8%; branch 1 at q = (0, 1/7, 0), ×2, 12 cm⁻¹, 1.5 km/s, 18 ps, 3.5%; branch 2 at q = (1/3, 1/7, 1/5), ×8, 21 cm⁻¹, 1.4 km/s, 6.4 ps, 3.4%; branch 2 at q = (0, 0, 1/5), ×2, 11 cm⁻¹, 1.4 km/s, 19 ps, 3.4%; branch 3 at q = (0, 0, 1/5), ×2, 20 cm⁻¹, 2.3 km/s, 7.6 ps, 3.3%; branch 2 at q = (1/3, 0, 1/5), ×4, 17 cm⁻¹, 1.4 km/s, 8.4 ps, 2.6%; branch 5 at q = (1/3, 0, 1/5), ×4, 30 cm⁻¹, 2.3 km/s, 3.1 ps, 2.6%; branch 2 at q = (1/3, 0, 0), ×2, 12 cm⁻¹, 1.5 km/s, 12 ps, 2.4%. The modes nearest Γ also stand for the longer waves that the mesh misses, so their shares, and those of the lowest frequencies, depend on the mesh. The four-phonon rates are sampled at random, so the lifetime and share of a mode that is scattered mostly that way can be far off.", "It would be 15% higher without four-phonon scattering, the same with one isotope of each element, and the same by relaxation times. Tunnelling between modes gives 67% of it, or 0.45 W/(m K), which is left out of the shares of the heat above. Our own correction for the longest sound waves, which phono3py's mesh samples poorly, gives 6% of the conductivity. In grains of 100 nm, whose walls scatter every phonon, it is 0.65 W/(m K), or 97% as much. That includes 0.45 W/(m K) of tunnelling, which was calculated again with the walls' scattering added to the modes' widths. Of the heat in those grains, tunnelling aside, half is carried below 30 cm⁻¹ and nine tenths below 341, and the lowest three branches carry 45%. With tunnelling, the conductivity within such a grain is 0.84 W/(m K) along a, 0.51 along b and 0.61 along c. Tunnelling isn't calculated again for the mean values without four-phonon scattering and with one isotope of each element, but is held at 0.45 W/(m K).", "By the fitted force constants, the lowest optical mode at Γ is 26 cm⁻¹, moving the atoms mostly along b, with 65% of its kinetic energy on Ag (24% on Ag2 and 23% on Ag3) and 27% on Bi; and the lowest mode of the waves that double the cell, at q = (1/2, 0, 0), is 14 cm⁻¹, moving the atoms mostly along c, with 46% of its kinetic energy on Ag (23% on Ag3 and 13% on Ag2) and 45% on Bi. Under 40 cm⁻¹ the fit can be off by tens of cm⁻¹, and can hide a weak instability. A mode can be low because its atoms are heavy, so these shares needn't show which atom is held most loosely.", "At 600 K its phonons are strongly damped. Heat then also shifts their frequencies, which is left out, and can change the value by a third or more.", "A separate calculation of its harmonic spectrum, by frozen waves, found no imaginary mode at its own wavevectors."]}, "run_times": {"this_property": ["Drawing of randomly displaced supercells: 3 s on 4 vCPUs (AMD EPYC).", "r²SCAN single point, 40 runs: from 18 s (176 atoms, 1 k-point) to 80 s (132 atoms, 2×2×2 k-mesh) on 16 vCPUs (AMD EPYC), summing to 27 min.", "r²SCAN DFPT permittivity and Born charges with their ground state (44 atoms, 24 k-points, further k-points of its own for the field's response): 2.5 min on 16 vCPUs (AMD EPYC).", "phono3py and FourPhonon, phonon Boltzmann transport with three-phonon scattering and randomly sampled four-phonon processes, after a fit of force constants to given forces (44 atoms, 105 three-phonon q-points): 7.7 min on 16 vCPUs (Intel Xeon).", "Together these used 10 vCPU-hours."]}}